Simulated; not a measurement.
{"formula": "YIn3", "space_group": "Pm-3m", "property": "Bader charges", "method": {"name": "r²SCAN, with Bader's analysis of the density", "program": "our DFT code", "known_error": "In our tests on over 100 crystals, our DFT code's and VASP's mean charges of an element differed by 0.01 e in the median, and by about 0.3 e at most, in perchlorates, where our DFT code's match a calculation with all the electrons."}, "notes": ["A Bader charge is not an oxidation state: in a salt it's usually smaller, and in an alloy it also counts how the atoms share the space.", "Our own script averages the atoms' charges, and gives any maximum of the density on a bond between two like atoms of a non-metal or metalloid to those atoms.", "Electrons between the atoms, as in an electride, count as an atom's unless the density has a maximum there."], "caution": "The crystal's structure or ground state is in some doubt; see the notes after the results.", "structure": {"cell": {"a": 4.614}, "sites": [["Y", "1a", 0, 0, 0], ["In", "3c", 0, 0.5, 0.5]], "relaxed_in": "r²SCAN", "starting_structure": "a measured one from the Crystallography Open Database"}, "values": {"mean_charges_e": {"Y": 1.46, "In": -0.49}, "mean_basin_volumes_Å3": {"Y": 17.3, "In": 27.0}}, "ground_state": {"method": "r²SCAN", "program": "our DFT code", "energy_above_hull_meV_per_atom": 0, "magnetic_order": "none"}, "notes_on_the_results": {"notes": ["The remaining notes are on the crystal's structure and ground state.", "Learned potentials relaxed some other structures of this formula and put them higher, and DFT didn't calculate them, so one may still be lower."]}, "run_times": {"this_property": ["Our DFT code, r²SCAN single point with Bader charges (4 atoms, 2,000 k-points): 14 s on 4 vCPUs (Intel Xeon)."]}}